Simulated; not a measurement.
{"formula": "CaLa2CoO6", "space_group": "P-1", "property": "Bader charges", "method": {"name": "r²SCAN+U (U = 2.3 eV on Co), with Bader's analysis of the density", "program": "our DFT code", "known_error": "In our tests on over 100 crystals, our DFT code's and VASP's mean charges of an element differed by 0.01 e in the median, and by about 0.3 e at most, in perchlorates, where our DFT code's match a calculation with all the electrons."}, "notes": ["A Bader charge is not an oxidation state: in a salt it's usually smaller, and in an alloy it also counts how the atoms share the space.", "Our own script averages the atoms' charges, and gives any maximum of the density on a bond between two like atoms of a non-metal or metalloid to those atoms.", "The remaining notes are on the crystal's structure and ground state.", "The crystal's structure is within 0.1 Å of space group R-3.", "In our tests on oxides, the gap in r²SCAN with a U missed measured ones by 0.5 eV on average, and was about as often too wide as too narrow.", "r²SCAN+U can choose the wrong magnetic order, or give one to a crystal that really has none."], "caution": "The crystal's structure or ground state is in some doubt; see the notes after the results.", "values": {"mean_charges_e": {"Ca": 1.52, "La": 2.13, "Co": 1.7, "O": -1.25}, "mean_basin_volumes_Å3": {"Ca": 10.3, "La": 18.3, "Co": 6.6, "O": 12.4}}, "structure": {"cell": {"a": 5.568, "b": 5.564, "c": 18.846, "alpha": 83.32, "beta": 83.32, "gamma": 62.24}, "sites": [["Ca", "2i", 0.1243, 0.1256, 0.625], ["Ca", "2i", 0.374, 0.3749, 0.8749], ["La", "2i", 0.0513, 0.0538, 0.8105], ["La", "2i", 0.198, 0.1966, 0.439], ["La", "2i", 0.3045, 0.3033, 0.0606], ["La", "2i", 0.4462, 0.4466, 0.6892], ["Co", "1a", 0, 0, 0], ["Co", "1h", 0.5, 0.5, 0.5], ["Co", "2i", 0.2512, 0.2497, 0.25], ["O", "2i", 0.0081, 0.8411, 0.6966], ["O", "2i", 0.0294, 0.3883, 0.1722], ["O", "2i", 0.0747, 0.5965, 0.2861], ["O", "2i", 0.1792, 0.6528, 0.9639], ["O", "2i", 0.2232, 0.8651, 0.0779], ["O", "2i", 0.2428, 0.411, 0.5542], ["O", "2i", 0.2575, 0.0908, 0.9466], ["O", "2i", 0.2778, 0.6348, 0.4223], ["O", "2i", 0.3242, 0.849, 0.536], ["O", "2i", 0.4277, 0.9026, 0.214], ["O", "2i", 0.4731, 0.1109, 0.3277], ["O", "2i", 0.4898, 0.6594, 0.8033]], "relaxed_in": "r²SCAN+U (U = 2.3 eV on Co)", "starting_structure": "a calculated one from the Materials Project"}, "ground_state": {"method": "r²SCAN+U", "program": "our DFT code", "energy_above_hull_meV_per_atom": 43, "magnetic_order": "ferrimagnetic", "kind_of_order_is_decided_in_this_method": false}, "notes_on_the_results": {"notes": ["The remaining notes are on the crystal's structure and ground state.", "The magnetic order is undecided, since the lowest states are too close to rank with confidence. Its opposed Co moments are equal, as in an antiferromagnet, and it counts as ferrimagnetic only because no symmetry relates their sites."]}, "run_times": {"this_property": ["Our DFT code, r²SCAN+U single point with Bader charges (40 atoms, 112 k-points, spin-polarised): 3.8 min on 16 vCPUs (AMD EPYC)."]}}